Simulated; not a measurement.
{"formula": "Rb2HgZn3F12", "space_group": "P2_1/m", "property": "relaxed structure and formation energy", "method": {"name": "r²SCAN", "program": "dft", "known_error": "On oxides and halides in our tests, it missed measured formation enthalpies by 0.07 eV per atom and volumes by 1% on average. Its competing phases and elements may have used any of our builds. Put on one zero, their energies agreed within 0.13 meV per atom in nine of ten, but about one magnetic run in fifty ended in another state."}, "notes": ["A learned potential took the relaxation's first steps, and DFT finished it. No distortion of lower symmetry was looked for, except any that an order of spins or orbitals brings, so the crystal may be unstable against one.", "The values with spin–orbit coupling rest on a further run, with no atom moved and the spins started along c. All the others leave it out.", "The hull is built from a list of measured and predicted phases of these elements, in the same method. Most of those were relaxed by a learned potential and then loosely by DFT, which in a few left the potential's cell as it was.", "The states at the Fermi level are averaged over about 0.1 eV.", "A label such as Rb1 counts that element's sites, in the structure's order.", "The formation energy is relative to bcc Rb, solid Hg, hcp Zn and F₂ molecules.", "Our list of phases has no other structure of this formula, so none was compared.", "Without a U, r²SCAN can turn an insulating oxide or halide with moments into a metal.", "r²SCAN can give a metal moments that are too large, or that the real one lacks, and can choose the wrong order."], "structure": {"cell": {"a": 7.193, "b": 7.365, "c": 10.202, "beta": 91.15}, "sites": [["Rb", "2e", 0.006, 0.25, 0.3614], ["Rb", "2e", 0.4937, 0.25, 0.132], ["Hg", "2e", 0.7182, 0.25, 0.7817], ["Zn", "2a", 0, 0, 0], ["Zn", "2d", 0.5, 0, 0.5], ["Zn", "2e", 0.188, 0.25, 0.7183], ["F", "2e", 0.0452, 0.25, 0.0589], ["F", "2e", 0.4016, 0.25, 0.8297], ["F", "2e", 0.5535, 0.25, 0.4549], ["F", "2e", 0.9557, 0.25, 0.6252], ["F", "4f", 0.0762, 0.0517, 0.8238], ["F", "4f", 0.2674, 0.5587, 0.0593], ["F", "4f", 0.2799, 0.0613, 0.5976], ["F", "4f", 0.3409, 0.5109, 0.3331]], "relaxed_in": "r²SCAN", "before_relaxation": {"source": "a calculated one from the Alexandria database", "space_group": "R-3m", "cell": {"a": 7.475, "c": 18.631}, "sites": [["Rb", "6c", 0, 0, 0.3851], ["Hg", "3a", 0, 0, 0], ["Zn", "9d", 0.5, 0, 0.5], ["F", "18h", 0.1311, 0.8689, 0.1776], ["F", "18h", 0.151, 0.849, 0.9428]]}}, "values": {"formation_energy_eV_per_atom": -2.291, "energy_above_hull_meV_per_atom": 10, "cohesive_energy_eV_per_atom": 3.23, "band_gap_eV": 0.0, "states_at_fermi_level_per_eV_per_atom": 0.29, "unenhanced_sommerfeld_coefficient_mJ_per_K2_per_mol_of_atoms": 0.69, "density_g_per_cm3": 4.89, "volume_Å3_per_atom": 15.01, "magnetic_order": "ferromagnetic", "kind_of_order_is_decided_in_this_method": true, "net_moment_μB_per_formula_unit": 2.0, "formation_energy_with_spin_orbit_eV_per_atom": -2.292, "band_gap_with_spin_orbit_eV": 0.0, "states_at_fermi_level_with_spin_orbit_per_eV_per_atom": 0.3, "dimensions_of_bonding": 3, "is_polar": false, "nearest_neighbours_Å": {"Zn–F": 1.89, "Hg–F": 2.15, "Rb–F": 2.72}, "neighbours": {"Rb1": "11 F at 2.72 to 3.41 Å [2 more F at 3.70 Å]", "Rb2": "9 F at 2.88 to 3.31 Å [4 more F at 3.78 to 3.83 Å]", "Hg": "6 F (4 at 2.15, 1 at 2.34 and 1 at 2.36 Å)", "Zn1, Zn2 and Zn3": "6 F at 1.89 to 2.05 Å [ZnF₆ octahedron, angles 85 to 96°]", "F1, F3 and F7": "2 Zn at 1.94 to 1.98 Å (140 to 144° apart) and 2 Rb at 3.10 to 3.41 Å", "F2": "1 Zn at 1.89 Å, 1 Hg at 2.34 Å (Zn–F–Hg 131°) and 1 Rb at 3.14 Å", "F4": "1 Zn at 1.91 Å, 1 Hg at 2.36 Å (Zn–F–Hg 108°) and 1 Rb at 2.72 Å", "F5": "2 Zn at 1.93 and 1.99 Å (141° apart) and 1 Rb at 2.97 Å", "F6 and F8": "1 Zn at 2.03 to 2.05 Å, 1 Hg at 2.15 Å (Zn–F–Hg 113 to 126°) and 2 Rb at 2.88 to 3.10 Å"}, "shortest_distances_of_other_pairs_Å": {"Hg–Zn": 3.45, "Zn–Zn": 3.68, "Rb–Zn": 3.84, "Rb–Hg": 3.95}, "lowest_mixture_of_other_formulas": [{"formula": "RbZn2F6", "space_group": "Pnma", "share_of_atoms": 0.5, "formation_energy_eV_per_atom": -2.456, "structure_is_by_analogy": true}, {"formula": "RbHgF4", "space_group": "C2/c", "share_of_atoms": 0.333, "formation_energy_eV_per_atom": -1.924, "structure_is_from": "Alexandria"}, {"formula": "ZnF2", "space_group": "P4_2/mnm", "share_of_atoms": 0.167, "formation_energy_eV_per_atom": -2.591, "structure_is_from": "the Materials Project"}], "energy_above_that_mixture_meV_per_atom": 10}, "notes_on_the_results": {"notes": ["The crystal's relaxation began in space group R-3m with 18 atoms in the primitive cell, and didn't keep that symmetry.", "Through its 6 F, Hg shares corners with 6 Zn. Through its 6 F, each Zn shares corners with 2 Hg and 4 Zn (Zn–F–Zn 140 to 144°). That count leaves out Rb.", "Its Fermi level lies about 0.5 eV below a gap of about 3.7 eV, with 4 holes between them for every 36 atoms."]}, "run_times": {"relaxation_and_ground_state": ["The learned potential PET-MAD, first guess at the structure, which DFT may not use (18 atoms): 13 s on 4 vCPUs (Intel Xeon).", "r²SCAN single point, 6 runs (18 atoms): from 10 s (98 k-points, light settings) to 23 s (5×5×5 k-mesh, spin-polarised, light settings) on 4 vCPUs (Intel Xeon), summing to 1.7 min.", "r²SCAN single point, 23 runs (spin-polarised): from 6 s (18 atoms, 5×5×5 k-mesh, light settings) to 22 min (72 atoms, 128 k-points) on 16 vCPUs, summing to 41 min.", "r²SCAN relaxation, 7 runs (spin-polarised): from 18 s (18 atoms, 5×5×5 k-mesh, 9 steps) to 5.6 min (72 atoms, 40 k-points, 12 steps) on 16 vCPUs, summing to 17 min.", "r²SCAN single point with band energies, 2 runs (36 atoms, 200 k-points, spin-polarised): 2.8 min (bands at 30 k-points) and 3.6 min (bands at 149 k-points) on 16 vCPUs (Intel Xeon).", "r²SCAN single point with density of states (36 atoms, 36 k-points, 288-point k-mesh for the density of states, spin-polarised): 39 s on 16 vCPUs (AMD EPYC).", "r²SCAN+SOC single point with density of states (36 atoms, 36 k-points, 288-point k-mesh for the density of states): 4.6 min on 16 vCPUs (Intel Xeon).", "Together these used 19 vCPU-hours."]}}